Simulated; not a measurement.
{"formula": "HfPSe", "space_group": "P4/nmm", "property": "optical response and colour of a metal", "method": {"name": "r²SCAN+rVV10", "program": "dft", "known_error": "In our tests on 21 metals, its reflectance near 633 nm missed the measured one by 4 percentage points in the median, but by 19 to 28 in copper, TiN and AuAl₂, and in an earlier test by 38 in VN."}, "notes": ["The spectrum is that of independent particles, without local fields or spin–orbit coupling. The free electrons' damping isn't calculated, but taken as 0.1 eV. The transitions between bands are smeared by 0.1 eV, and their lifetimes, which would smooth peaks and dips, are left out.", "A reflectance is a flat surface's at normal incidence, and the colour is that of its mirror reflection in daylight. They and ε are means over polarisations. The film is free-standing and has that mean ε, and the sunlight is AM1.5G. The sphere is far smaller than the wavelength, and a value for a range is a mean over photon energy. The dip is the lowest clear local minimum from 390 to 750 nm, and its place is only rough.", "Local fields would change ε most for light polarised perpendicular to its layers.", "The lowest plasmon is taken as the first energy at which ε₁ rises through zero with an ε₂ under 2, or under 5 if that zero is sharp. The strongest peak of energy loss can lie far higher. Over 8 eV ε₁ often grazes zero, so the plasmon can be many eV wide, and another zero could have counted. Its energy hasn't been tested against measurement."], "structure": {"origin_choice": 2, "cell": {"a": 3.554, "c": 9.172}, "sites": [["Hf", "2c", 0.25, 0.25, 0.2116], ["P", "2a", 0.75, 0.25, 0], ["Se", "2c", 0.25, 0.25, 0.6565]], "relaxed_in": "r²SCAN+rVV10", "starting_structure": "a calculated one from the Alexandria database"}, "values": {"unscreened_plasma_energy_of_free_electrons_eV": 4.8, "least_unscreened_plasma_energy_over_polarisations_eV": 1.45, "polarisation_of_plasmon_and_onset": "across c", "lowest_plasmon_eV": 20.12, "interband_onset_eV": null, "reflectance_percent": {"450 nm": 34, "550 nm": 31, "633 nm": 34, "650 nm": 35}, "permittivity_at_633_nm": {"ε1": 4.7, "ε2": 7.0}, "dip_in_reflectance": {"wavelength_nm": 510, "reflectance_percent": 30}, "interband_ε2": {"0.5 eV": 13, "0.75 eV": 7.2, "1 eV": 6.9, "1.25 eV": 8.9, "1.5 eV": 9.4, "2 eV": 6.6, "3 eV": 9.5, "5 eV": 10}, "colour_CIELAB": {"L*": 63, "a*": 5, "b*": -4, "C*": 6}, "sunlight_absorbed_by_an_opaque_piece_percent": 55, "daylight_through_a_10_nm_film_percent": 52, "width_of_hyperbolic_range_eV": 0.7, "absorption_of_a_small_sphere_in_water_um2_per_um3": {"400 to 700 nm": 11, "700 to 1350 nm": 8.6}, "mean_interband_ε2_from_800_to_2500_nm": 8.6}, "ground_state": {"method": "r²SCAN+rVV10", "program": "dft", "energy_above_hull_meV_per_atom": 79, "magnetic_order": "none"}, "notes_on_the_results": {"notes": ["The free electrons' plasma energy is 4.80 eV (5.8 across c and 1.4 along c). The plasmon is given for light polarised across c, where the crystal conducts best. That polarisation's ε₁ first rises through zero at 1.84 eV, but with an ε₂ of 8.4 that is too damped to count as a plasmon. The lowest zero that is sharp, or has little loss, is the plasmon at 20.12 eV.", "Up to 8 eV, the mean ε₂ of the transitions between bands has local peaks of 10 at 1.4 eV, 14 at 3.4 eV and 12 at 5.9 eV. For light polarised across c, the ε₂ of the transitions between bands is already over 1 at 0.3 eV, the lowest energy that is looked at, so no onset is given. A clear window, in which it stays under 1 just above the plasmon, is looked for only where the plasmon lies under 5 eV.", "At 633 nm, depending on the polarisation, it reflects 35% across c and 32% along c, a contrast of 3 points.", "Between 0.5 and 5 eV, a small sphere of it in water absorbs with its most prominent peak at 1.82 eV, where its cross-section for each volume is 15 μm² per μm³ and ε is −0.25 + 8.5i for the polarisation that absorbs most. By 5 eV that cross-section has risen further, to 42. The sphere's plasmon needs ε₁ near −3.5 and a small ε₂.", "From 0.43 eV to 1.13 eV the crystal is hyperbolic: ε₁ is negative for one polarisation and positive for another, and in both larger in size than ε₂. The loss matters least at 0.83 eV, where ε is −34 + 13i across c and 13 + 5.7i along c. Its lower end is set by the positive ε₁, and just beyond it ε is 6.6 + 7.0i along c. Its upper end is set by the negative ε₁, and just beyond it ε is −9.4 + 10i across c."]}, "run_times": {"this_property": ["r²SCAN+rVV10 single point with independent-particle optics (6 atoms, 486 k-points, 93 bands, k·p interpolation between the k-points): 86 s on 4 vCPUs (Intel Xeon)."]}}